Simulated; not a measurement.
{"formula": "Zr2Pd9Sn", "space_group": "P4/mmm", "property": "optical response and colour of a metal", "method": {"name": "r²SCAN", "program": "dft", "known_error": "In our tests on 21 metals, its reflectance near 633 nm missed the measured one by 4 percentage points in the median, but by 19 to 28 in copper, TiN and AuAl₂, and in an earlier test by 38 in VN."}, "notes": ["The spectrum is that of independent particles, without local fields or spin–orbit coupling. The free electrons' damping isn't calculated, but taken as 0.1 eV. The transitions between bands are smeared by 0.1 eV, and their lifetimes, which would smooth peaks and dips, are left out.", "A reflectance is a flat surface's at normal incidence, and the colour is that of its mirror reflection in daylight. They and ε are means over polarisations. The film is free-standing and has that mean ε, and the sunlight is AM1.5G. The sphere is far smaller than the wavelength, and a value for a range is a mean over photon energy.", "The lowest plasmon is taken as the first energy at which ε₁ rises through zero with an ε₂ under 2, or under 5 if that zero is sharp. The strongest peak of energy loss can lie far higher. Over 8 eV ε₁ often grazes zero, so the plasmon can be many eV wide, and another zero could have counted. Its energy hasn't been tested against measurement."], "values": {"unscreened_plasma_energy_of_free_electrons_eV": 2.23, "least_unscreened_plasma_energy_over_polarisations_eV": 1.39, "polarisation_of_plasmon_and_onset": "across c", "lowest_plasmon_eV": 9.15, "interband_onset_eV": null, "reflectance_percent": {"450 nm": 65, "550 nm": 63, "633 nm": 58, "650 nm": 58}, "permittivity_at_633_nm": {"ε1": 12, "ε2": 33}, "interband_ε2": {"0.5 eV": 8.6, "0.75 eV": 31, "1 eV": 34, "1.25 eV": 28, "1.5 eV": 42, "2 eV": 34, "3 eV": 16, "5 eV": 8.1}, "colour_CIELAB": {"L*": 83, "a*": -3, "b*": -2, "C*": 4}, "sunlight_absorbed_by_an_opaque_piece_percent": 41, "daylight_through_a_10_nm_film_percent": 11, "width_of_hyperbolic_range_eV": 0.0, "absorption_of_a_small_sphere_in_water_um2_per_um3": {"400 to 700 nm": 9.7, "700 to 1350 nm": 2.6}, "mean_interband_ε2_from_800_to_2500_nm": 31}, "structure": {"cell": {"a": 3.999, "c": 11.999}, "sites": [["Zr", "2g", 0, 0, 0.3329], ["Pd", "1c", 0.5, 0.5, 0], ["Pd", "2e", 0, 0.5, 0.5], ["Pd", "2h", 0.5, 0.5, 0.3339], ["Pd", "4i", 0, 0.5, 0.1695], ["Sn", "1a", 0, 0, 0]], "relaxed_in": "r²SCAN", "starting_structure": "a calculated one from the Alexandria database"}, "ground_state": {"method": "r²SCAN", "program": "dft", "energy_above_hull_meV_per_atom": 0, "magnetic_order": "none"}, "notes_on_the_results": {"notes": ["The free electrons' plasma energy is 2.23 eV (2.6 across c and 1.4 along c). The plasmon is given for light polarised across c, where the crystal conducts best. That polarisation's ε₁ first rises through zero at 0.38 eV, but with an ε₂ of 17 that is too damped to count as a plasmon. The lowest zero that is sharp, or has little loss, is the plasmon at 9.15 eV.", "Up to 8 eV, the mean ε₂ of the transitions between bands has local peaks of 44 at 0.9 eV, 42 at 1.5 eV and 39 at 2.2 eV. For light polarised across c, the ε₂ of the transitions between bands is already over 1 at 0.3 eV, the lowest energy that is looked at, so no onset is given. A clear window, in which it stays under 1 just above the plasmon, is looked for only where the plasmon lies under 5 eV.", "At 633 nm, depending on the polarisation, it reflects 57% across c and 60% along c, a contrast of 3 points.", "The absorption of a small sphere of it in water has no strong, clear peak between 0.5 and 5 eV, but rises to 66 μm² per μm³ by 5 eV. The sphere's plasmon needs ε₁ near −3.5 and a small ε₂.", "From 0.3 eV, the lowest energy that is looked at, to 0.38 eV, ε₁ is negative for one polarisation and positive for another, and that is the widest of several such stretches. But to count as hyperbolic it has to be larger in size than ε₂ in both, and no such range is 0.05 eV wide. Within that stretch it comes nearest at 0.30 eV, where ε is −26 + 33i across c and 28 + 27i along c."]}, "run_times": {"this_property": ["r²SCAN single point with independent-particle optics (12 atoms, 324 k-points, 162-point k-mesh for the optics, 215 bands, k·p interpolation between the k-points): 3.6 min on 4 vCPUs (AMD EPYC)."]}}